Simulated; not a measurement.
{"step": "CH3N* → CH3* + N*", "face": "CsCl-type RuSi(110)", "about": "Part of a network of reactions for the thermal atomic layer deposition of RuSi on itself. The slab was cut from the crystal at rev-vdW-DF2's lattice (a = 2.931 Å), and is 6.3 Å thick, with its lowest 50% of atoms held and Ru and Si outermost. In rev-vdW-DF2 it had the lowest surface energy of 8 endings of 5 low-index faces that aren't polar, each in its smallest cell, at chemical potentials midway between those of the film's equilibria with its two neighbouring solids. In rev-vdW-DF2's tests of this slab with Cl, CO and an adatom, a finer k-mesh than the energies' moved an energy of adsorption by up to 0.03 eV (1.5%), a wider cell (where the site was the same) by 0.02 eV (1.1%), and more held layers by 0.04 eV (2.2%), where the percentages are of those energies' mean size. The film is taken to be this form of the crystal, though it may grow in another, or be amorphous.", "method": "Plane-wave PAW DFT in our DFT code. rev-vdW-DF2 made the structures and vibrations, from starts that learned potentials proposed, and r²SCAN+rVV10, optB88-vdW and RPBE are single points on those structures. optB88-vdW is close kin to rev-vdW-DF2, so their agreement shows little, and RPBE has no dispersion, so it binds large fragments too weakly. A star marks what is adsorbed. Each fragment is alone in its cell on a clean face, where a film that grows is crowded and rough. Energies are electronic, with no zero-point energy unless they say so. The slab is Ru32Si32, with its lowest 32 atoms held, in a cell of 0.97 nm² by 22.5 Å, with a dipole correction. Its k-mesh is 2×2 shifted for structures and 3×3 for energies, which are extrapolated from a Gaussian smearing of 0.2 eV. Each energy had a search for lower electronic states. rev-vdW-DF2's also tested for a magnet, and the other methods have spin only where it found one. Wavenumbers are with the slab held still, so by the reduced mass the stretch of a bond to one of its atoms is too low, by up to about half where that atom is much the lighter. Reactants and products are each at their lowest found, and apart, from runs that aren't among those timed here. Atoms count as bonded within 1.22 times the sum of their covalent radii plus 0.1 Å, and hollows of different stacking aren't told apart.", "search": "The learned potential PET-MAD began 18 scans and 40 guesses with the bonds half made, and refined the lowest, which it also tried at 24 other places. Another learned potential climbed from 32 copies of the lowest tops. DFT tried 2 of the lowest paths, and a lower one may exist. Moves between sites and conformers are taken to be faster than the step. One calculator jumped between all these structures, which is the likely cause of any warning on its trajectory's energy.", "known_errors": ["Against 15 barriers of small molecules on Ru, Rh, Ir and NiAl, derived from measurements (three are those of functionals that match molecular beams, one of them RPBE), the mean absolute error was 0.41 eV (46% of the mean size) in rev-vdW-DF2, 0.50 (55%) in r²SCAN+rVV10, 0.35 (39%) in optB88-vdW and 0.16 (18%) in RPBE. On average rev-vdW-DF2 put the 7 from the gas 0.56 eV (77%) too low, the 5 splittings on the surface 0.29 eV (31%) too low and the 3 recombinations 0.28 eV (22%) too high. In rev-vdW-DF2, 29 differences between them of over 0.2 eV (0.87 on average) were 58% off, and 86% had the right sign. So rev-vdW-DF2 missed our pass mark (0.2 eV and 25%, with differences under 50% off and 85% right in sign). RPBE met it. Trends between faces are barely tested. No measured case had a halogen, a precursor or a large ligand, or was on Mo or a silicide.", "A random 162 steps were searched again on PET-MAD alone, about three times as hard and from another seed. In rev-vdW-DF2 its top was over 0.1 eV lower (about 14% of a typical barrier) in 24, and that much higher in 11. Only 10 of the lower ones were converged saddles that lead to the products, and those were at most 0.5 eV lower.", "As a test of the program alone, VASP made r²SCAN+rVV10 single points on the same structures for 1099 steps of smaller fragments without spin. Its barriers differed from our DFT code's by a mean 0.004 eV (0.6% of their mean size), and by at most 0.03."], "outcome": "The top is a saddle that was converged on DFT's forces, with a negative curvature along its mode. DFT relaxations from its two sides gave the structures before and after it. Those could stop at 0.05 eV/Å, so either may be a shelf and no true minimum.", "top_above_the_reactants_eV": {"rev-vdW-DF2": 1.87, "r²SCAN+rVV10": 1.97, "optB88-vdW": 1.89, "RPBE": 1.92, "range": "0.10 eV, 5% of their mean size (0.10 eV without RPBE)"}, "reaction_energy_eV": {"rev-vdW-DF2": 0.78, "r²SCAN+rVV10": 0.8, "optB88-vdW": 0.76, "RPBE": 0.77, "range": "0.04 eV, 5% of their mean size (0.04 eV without RPBE)", "signs": "agree"}, "rates": {"about": "By transition-state theory, at kT/h over the highest in free energy of the top and the two sides, with no tunnelling, diffusion or count of equivalent paths. Where two fragments meet, a constant is per site, and is to be multiplied by both coverages. The adsorbate's atoms vibrate harmonically on a rigid slab, with imaginary modes and those under 50 cm⁻¹ raised to that, which understates the entropy of what is loosely bound.", "°C": [200, 300, 400], "forward": {"rev-vdW-DF2_zero_point_change_to_the_top_eV": -0.11, "rev-vdW-DF2_prefactor_over_the_top_at_300_°C_per_s": "9.7e+12", "log10_rate_constant_per_s": {"rev-vdW-DF2": [-5.9, -2.5, -0.1], "r²SCAN+rVV10": [-6.9, -3.4, -0.9], "optB88-vdW": [-6.1, -2.7, -0.3], "RPBE": [-6.4, -3.0, -0.5], "range": [1.0, 0.9, 0.8], "range_without_RPBE": [1.0, 0.9, 0.8]}}, "backward": {"rev-vdW-DF2_zero_point_change_to_the_top_eV": -0.01, "rev-vdW-DF2_prefactor_over_the_top_at_300_°C_per_s": "1.3e+12", "log10_rate_constant_per_s": {"rev-vdW-DF2": [0.6, 2.6, 4.0], "r²SCAN+rVV10": [-0.2, 2.0, 3.5], "optB88-vdW": [0.2, 2.3, 3.8], "RPBE": [0.0, 2.1, 3.6], "range": [0.8, 0.6, 0.5], "range_without_RPBE": [0.8, 0.6, 0.5]}}}, "in_rev-vdW-DF2": {"apart": {"CH3N*": "N to 2 Ru and 1 Si", "CH3*": "C to 1 Ru", "N*": "N to 2 Ru and 1 Si"}, "along_the_path": {"before": {"eV_against_the_top_on_the_structures_mesh": -1.85, "parting_C1–N5_Å": 1.46, "bonded": "N to 2 Ru and 1 Si"}, "top": {"eV_against_the_top_on_the_structures_mesh": 0.0, "parting_C1–N5_Å": 2.0, "bonded": "C to 1 Ru; N to 2 Ru and 1 Si"}, "after": {"eV_against_the_top_on_the_structures_mesh": -0.77, "parting_C1–N5_Å": 2.74, "bonded": "C to 1 Ru; N to 2 Ru and 1 Si"}}, "at_the_top": {"bonds_to_the_slab_Å": {"C1–Ru(s)": [2.37], "N5–Si(s)": [1.75], "N5–Ru(s)": [1.98, 2.04]}, "own_bonds_Å": {"C1–H2": 1.1, "C1–H3": 1.09, "C1–H4": 1.09}, "bader_charge_e": -1.2, "bader_charges_e": {"C1": -0.07, "H2": 0.05, "H3": 0.05, "H4": 0.05, "N5": -1.29}, "work_function_eV": {"clean": 5.14, "with_it": 4.76}, "d_band_centre_of_the_bonded_atoms_when_clean_eV": -1.33, "largest_move_of_a_slab_atom_Å": 0.34, "wavenumbers_cm-1": "566i 127 209 275 342 439 613 686 835 1117 1361 1379 2907 3052 3132", "structure_Å": "C1 0.00 0.00 2.29; H2 -0.20 -1.08 2.28; H3 -0.87 0.55 2.67; H4 0.93 0.24 2.79; N5 0.29 1.41 0.90; Ru(s) 0.26 -0.40 -0.03; Si(s) -1.00 2.21 0.04; Ru(s) 1.90 1.95 -0.12"}}, "run_times": ["a search for a fragment's poses with the learned potential PET-MAD (69 atoms): 159 s on 16 vCPUs (AMD EPYC).", "a search for a step's saddles with the learned potential PET-MAD (69 atoms): 2,216 s on 16 vCPUs (Intel Xeon).", "rev-vdW-DF2 search for a saddle and its ends in our DFT code, with the learned potential PET-MAD choosing the steps (69 atoms): 1,362 s on 16 vCPUs (Intel Xeon).", "rev-vdW-DF2 relaxation of a slab in our DFT code (64 atoms): 22 s on 16 vCPUs (AMD EPYC).", "rev-vdW-DF2 single point on a slab in our DFT code, with a search for lower electronic states, 3 runs (64 to 69 atoms): 13 to 486 s each on 16 vCPUs (AMD EPYC, Intel Xeon).", "r²SCAN+rVV10 single point on a slab in our DFT code, with a search for lower electronic states, 2 runs (64 to 69 atoms): 57 to 194 s each on 16 vCPUs (AMD EPYC, Intel Xeon).", "optB88-vdW single point on a slab in our DFT code, with a search for lower electronic states, 2 runs (64 to 69 atoms): 25 to 91 s each on 16 vCPUs (AMD EPYC, Intel Xeon).", "RPBE single point on a slab in our DFT code, with a search for lower electronic states, 2 runs (64 to 69 atoms): 15 to 24 s each on 16 vCPUs (AMD EPYC).", "searches for saddles and their ends with a learned potential, and not DFT (69 atoms): 24 s on one shared H100.", "rev-vdW-DF2 force constants of an adsorbate by finite differences in our DFT code (69 atoms): 376 s on 16 vCPUs (AMD EPYC)."]}